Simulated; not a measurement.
{"fragment": "Ir(CH3C(O)CHC(CH2)O)(CO)2", "formula": "IrC7H6O4", "face": "Ir(100)", "about": "Part of a network of reactions for the thermal atomic layer deposition of Ir on itself. The slab was cut from the crystal at rev-vdW-DF2's lattice (a = 3.859 Å), and is 7.7 Å thick, with its lowest 60% of atoms held. In rev-vdW-DF2 its surface energy is 22% above that of the lowest face that was tried, (111). In rev-vdW-DF2's tests of this slab with Cl, CO and an adatom, a finer k-mesh than the energies' moved an energy of adsorption by up to 0.009 eV (0.5%), a wider cell (where the site was the same) by 0.02 eV (0.9%), and more held layers by 0.06 eV (3.3%), where the percentages are of those energies' mean size. This face is as it was cut. A real clean Ir(100) takes on a denser, nearly hexagonal top layer, which many adsorbates undo, and which wasn't calculated.", "method": "Plane-wave PAW DFT. rev-vdW-DF2 made the structures and vibrations, from starts that learned potentials proposed, and r²SCAN+rVV10, optB88-vdW and RPBE are single points on those structures. optB88-vdW is close kin to rev-vdW-DF2, so their agreement shows little, and RPBE has no dispersion, so it binds large fragments too weakly. A star marks what is adsorbed. Each fragment is alone in its cell on a clean face, where a film that grows is crowded and rough. Energies are electronic, with no zero-point energy unless they say so. The slab is Ir125, with its lowest 75 atoms held, in a cell of 1.86 nm² by 25 Å, with a dipole correction. Its k-mesh is 2×2 shifted for structures and 3×3 shifted for energies, which are extrapolated from a Gaussian smearing of 0.2 eV. Each energy had a search for lower electronic states. rev-vdW-DF2's also tested for a magnet, and the other methods have spin only where it found one. Free molecules and solids were relaxed in rev-vdW-DF2 too, in cells and meshes of their own, and each method has one cutoff for them and the slab. Atoms count as bonded within 1.22 times the sum of their covalent radii plus 0.1 Å, and hollows of different stacking aren't told apart. Wavenumbers are with the slab held still, so by the reduced mass the stretch of a bond to one of its atoms is too low, by up to about half where that atom is much the lighter.", "search": "The learned potential PET-MAD relaxed 112 starts, which were made by docking it at random sites. It then tried 96 changes to the lowest. Another learned potential relaxed 144 more starts. DFT relaxed 4 of the proposed structures.", "known_errors": ["Against 9 binding energies of H, O and small molecules on Ru, Rh and Ir, derived from measurements, the mean absolute error was 0.33 eV (29% of the mean size) in rev-vdW-DF2, 0.49 (43%) in r²SCAN+rVV10, 0.33 (29%) in optB88-vdW and 0.29 (25%) in RPBE. In rev-vdW-DF2, all of them were too strong. RPBE's error is mostly that of NH₃ and two alkanes, which it binds too weakly or not at all. In rev-vdW-DF2, 7 differences between them of over 0.2 eV (0.61 on average) were 25% off, and 100% had the right sign. So rev-vdW-DF2 missed our pass mark (0.2 eV and 25%, with differences under 50% off and 85% right in sign). Trends between faces are barely tested. No measured case had a halogen, a precursor or a large ligand, or was on Mo or a compound.", "In all 26 whole reactions that were checked against tabulated enthalpies (of metal halides, carbonyls and RuO₄), all four methods put the way from the gaseous precursor to the film too far uphill, by a mean 1.6 to 1.9 eV a molecule (47% to 57% of the mean size). Their spread doesn't show this error, and how it's shared among the steps is unknown.", "A random 75 early fragments were searched again, about three times as hard and from another seed. In rev-vdW-DF2 that found a state over 0.1 eV lower (3% of a mean formation energy) in 6 of them, by at most 0.8 eV. The larger ones among them had had about 50 to 65 starts on PET-MAD, where later ones have 112."], "first_starts_that_became_something_else_on_PET-MAD": {"Ir(CH3C(O)CHC(CH2)O)(CO)* + CO*": 14, "Ir(CH3C(O)CC(CH2)O)(CO)2* + H*": 4, "Ir(CH3C(O)CHC(CH)O)(CO)2* + H*": 3, "Ir(CH3C(O)CC(CH2)O)(CO)* + CO* + H*": 2, "others": 3}, "formation_energy_eV": {"reaction": "Ir(solid) + 7 CH4(g) + 4 H2O(g) → Ir(CH3C(O)CHC(CH2)O)(CO)2* + 15 H2(g)", "rev-vdW-DF2": 6.09, "r²SCAN+rVV10": 6.63, "optB88-vdW": 5.8, "RPBE": 9.22, "range": "3.42 eV, 49% of their mean size (0.83 eV without RPBE)", "signs": "agree"}, "in_rev-vdW-DF2": {"bonded": "Ir to 4 Ir; C to 1 Ir (×3); O to 2 Ir", "bonds_to_the_slab_Å": {"Ir1–Ir(s)": [2.64, 2.69, 2.71, 2.72], "C2–Ir(s)": [2.14], "O6–Ir(s)": [2.17, 2.23], "C7–Ir(s)": [2.18], "C17–Ir(s)": [2.01]}, "own_bonds_Å": {"C2–C5": 1.45, "C5–O6": 1.34, "C5–C7": 1.46, "C7–C9": 1.48, "C9–C10": 1.5, "Ir1–O14": 2.18, "C9–O14": 1.25, "Ir1–C15": 1.87, "C15–O16": 1.16, "Ir1–C17": 2.06, "C17–O18": 1.18}, "bader_charge_e": -0.47, "bader_charges_e": {"Ir1": 0.48, "C2": -0.1, "C5": 0.56, "O6": -1.01, "C7": -0.12, "C9": 0.87, "C10": -0.0, "O14": -1.11, "C15": 0.96, "O16": -1.09, "C17": 0.84, "O18": -1.07}, "work_function_eV": {"clean": 5.81, "with_it": 5.36}, "d_band_centre_of_the_bonded_atoms_when_clean_eV": -2.03, "largest_move_of_a_slab_atom_Å": 0.16, "wavenumbers_cm-1": "40 59 63 79 85 93 101 123 124 127 171 213 220 222 282 321 341 385 398 402 421 435 459 477 489 507 535 606 636 744 820 878 913 956 968 986 1000 1139 1205 1258 1333 1365 1400 1411 1421 1502 1813 1994 2937 3001 3002 3015 3042 3084", "poses_and_their_eV_above_it_on_the_structures_mesh": [["Ir to 4 Ir; C to 1 Ir (×3); O to 2 Ir", 0.0], ["Ir to 4 Ir; C to 1 Ir (×4); O to 1 Ir", 0.32], ["Ir to 4 Ir; C to 1 Ir (×5); O to 1 Ir", 0.44], ["Ir to 4 Ir; C to 1 Ir (×3); O to 1 Ir", 0.44]], "structure_Å": "Ir1 0.00 0.00 1.91; C2 -3.75 -4.13 2.17; H3 -4.69 -4.09 2.73; H4 -3.09 -4.96 2.46; C5 -3.08 -2.87 1.98; O6 -1.78 -2.87 1.65; C7 -3.75 -1.60 2.23; H8 -4.76 -1.72 2.64; C9 -3.07 -0.44 2.85; C10 -3.95 0.63 3.43; H11 -4.00 0.47 4.53; H12 -4.97 0.61 3.02; H13 -3.49 1.61 3.26; O14 -1.83 -0.35 3.03; C15 0.86 1.04 3.19; O16 1.41 1.70 3.97; C17 1.21 -1.65 2.14; O18 1.57 -2.28 3.07; Ir(s) -1.36 -1.38 0.04; Ir(s) -1.40 1.31 -0.01; Ir(s) 1.41 -1.51 0.14; Ir(s) 1.34 1.31 0.04; Ir(s) -4.13 -4.24 0.07; Ir(s) -1.35 -4.26 0.04; Ir(s) -4.12 -1.39 0.09"}, "run_times": ["a search for a fragment's poses with the learned potential PET-MAD (143 atoms): 2,325 s on 16 vCPUs (AMD EPYC).", "relaxations with a learned potential, and not DFT (143 atoms): 49 s on one shared H100.", "rev-vdW-DF2 relaxation of a slab, 5 runs (125 to 143 atoms): 186 to 1,163 s each on 16 vCPUs (AMD EPYC, Intel Xeon).", "a run of the DFT code that needed more memory, 2 runs (125 to 143 atoms): 450 to 555 s each on 16 vCPUs (Intel Xeon).", "rev-vdW-DF2 single point on a slab, with a search for lower electronic states, 2 runs (125 to 143 atoms): 530 to 863 s each on 32 vCPUs (Intel Xeon).", "r²SCAN+rVV10 single point on a slab, with a search for lower electronic states, 2 runs (125 to 143 atoms): 405 to 1,281 s each on 16 vCPUs (AMD EPYC, Intel Xeon).", "optB88-vdW single point on a slab, with a search for lower electronic states, 2 runs (125 to 143 atoms): 155 to 223 s each on 16 vCPUs (AMD EPYC, Intel Xeon).", "RPBE single point on a slab, with a search for lower electronic states, 2 runs (125 to 143 atoms): 184 to 231 s each on 16 vCPUs (AMD EPYC, Intel Xeon).", "rev-vdW-DF2 single point on a slab, with a search for lower electronic states (125 atoms): 291 s on 16 vCPUs (Intel Xeon).", "rev-vdW-DF2 force constants of an adsorbate by finite differences in the DFT code, 3 runs (143 atoms): 1,650 to 5,973 s each on 16 vCPUs (AMD EPYC, Intel Xeon)."]}